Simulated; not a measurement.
{"material": "amorphous W₆₄Mo₃₆", "nominal_atomic_percent": {"Mo": 36.0, "W": 64.0}, "how_its_cells_were_made": "The learned potential PET-MAD-S 1.6 cooled 6 melts of about 100 atoms (starting temperature 2800 to 3300 K) at 73 to 240 K/ps, with its pressure corrected to DFT's, to 45% of their starting temperature, and then to 300 K in a few ps. VASP, in r²SCAN at one k-point, without spin, then relaxed each glass's atoms and volume at 0 K. So fast a quench leaves more disorder than a real glass has, and the composition may really crystallise or unmix.", "cell": "Number 3 of 5. One cell's values scatter about the glass's.", "atoms_in_the_cell": {"Mo": 36, "W": 64}, "structure": {"method": "A learned potential's quench, relaxed in r²SCAN by VASP.", "cubic_cell_side_angstrom": 11.778, "positions_angstrom": {"Mo": [[2.36, 11.46, 10.07], [11.2, 8.81, 0.24], [4.5, 9.92, 7.53], [8.06, 3.73, 4.06], [2.28, 10.51, 2.92], [8.22, 1.21, 5.95], [5.41, 8.96, 0.54], [0.67, 0.94, 3.34], [10.42, 6.69, 10.17], [10.96, 11.48, 10.5], [1.62, 8.6, 4.35], [9.94, 0.2, 1.11], [6.2, 8.25, 5.44], [9.28, 9.06, 1.96], [11.1, 7.73, 3.31], [5.18, 11.71, 11.64], [0.72, 1.89, 10.62], [1.36, 8.89, 10.31], [6.48, 1.6, 3.82], [5.75, 7.01, 10.46], [2.23, 3.02, 2.9], [11.46, 3.39, 4.02], [11.32, 8.88, 6.09], [7.91, 0.33, 10.33], [11.0, 4.22, 11.38], [7.91, 7.71, 0.17], [0.9, 6.26, 11.15], [0.14, 4.24, 6.38], [8.0, 5.09, 11.51], [6.33, 2.61, 10.74], [3.99, 9.35, 9.96], [11.69, 2.27, 1.32], [2.7, 0.84, 1.12], [7.82, 6.06, 6.16], [9.42, 3.64, 6.49], [5.95, 7.74, 7.93]], "W": [[1.92, 9.23, 7.38], [6.64, 3.96, 1.76], [11.27, 1.43, 6.19], [4.68, 3.47, 4.43], [0.37, 11.33, 8.17], [9.17, 9.56, 10.6], [7.54, 10.54, 0.73], [2.89, 0.29, 7.2], [5.22, 11.19, 2.42], [8.16, 7.03, 9.18], [0.7, 11.02, 0.8], [6.26, 4.84, 8.89], [1.46, 2.25, 8.2], [4.76, 4.56, 11.23], [6.64, 9.67, 9.86], [0.75, 6.59, 5.51], [9.86, 10.97, 5.65], [10.27, 6.39, 1.14], [3.52, 7.53, 6.01], [4.07, 8.09, 2.96], [2.15, 3.75, 0.42], [2.47, 4.54, 9.72], [11.67, 4.42, 8.88], [10.34, 1.99, 8.74], [1.11, 11.22, 5.38], [10.89, 8.94, 8.78], [11.14, 10.37, 3.34], [0.58, 5.2, 2.24], [1.47, 7.72, 1.7], [9.53, 3.94, 1.93], [0.91, 6.82, 8.16], [3.84, 5.05, 2.08], [2.15, 2.44, 5.54], [4.36, 2.96, 8.1], [5.16, 0.42, 9.1], [9.72, 1.54, 3.65], [2.61, 4.8, 7.06], [10.13, 6.46, 7.26], [5.21, 1.1, 6.37], [3.56, 2.02, 10.56], [4.66, 2.3, 1.54], [6.72, 8.77, 2.9], [6.69, 3.47, 6.27], [6.26, 10.84, 4.94], [5.93, 6.47, 1.35], [7.41, 1.41, 1.35], [9.25, 2.36, 11.18], [6.96, 10.91, 7.52], [5.68, 5.98, 4.02], [8.84, 4.41, 9.0], [3.42, 6.92, 8.91], [3.07, 9.8, 0.62], [3.65, 0.87, 4.07], [3.78, 10.12, 5.07], [8.56, 8.82, 7.3], [8.94, 8.55, 4.74], [5.09, 5.54, 6.57], [10.08, 5.64, 4.46], [7.42, 2.0, 8.38], [8.24, 11.22, 3.3], [8.16, 6.36, 2.84], [3.4, 6.93, 0.05], [9.4, 11.39, 8.16], [2.75, 5.3, 4.49]]}}, "density": {"method": "The volume that VASP's r²SCAN gave after the learned potential's quench.", "known_error": "Against 31 measured amorphous metals it was 3% high on average, and its root-mean-square error in a change was 9%.", "g_per_cm3": 15.5}, "resistivity": {"method": "Calculated by the Kubo–Greenwood formula, in r²SCAN without spin, by our plane-wave PAW DFT code, at 500 eV on a shifted 3×3×3 mesh. The formula's delta function is broadened to a half-width of 0.1 eV at 1/e of its height. The conductivity is averaged over the axes. The structure is VASP's relaxed one, with no thermal motion, so the temperature enters only by the Fermi function. Spin–orbit coupling, localisation beyond the cell, and a real sample's impurities, voids and surfaces are left out.", "known_error": "It narrowly missed our bar on 93 measured amorphous metals with under 40% of Mn, Fe and Co. It was about 10% low on average, and the root-mean-square error of the logarithm was 26% (32% among films), against 53% for one constant. By a split made afterwards, the 71 that are based on transition metals give 21% against 28%, with 83% of clearly different pairs in the right order, where our bar is 85%. All ten that measure over 300 µΩ cm came out at 0.4 to 0.7 of that. Only one of the 93 held nitrogen, and none was a boride or phosphide of an early transition metal.", "cautions": ["Some of these results are doubtful; see the notes after them."], "at_300_k_microohm_cm": 123.0, "at_other_broadenings_microohm_cm": {"0.05 eV": 131.0, "0.2 eV": 120.0, "0.4 eV": 117.0}, "notes_on_the_results": {"cautions": ["In this cell, Bragg reflections are stronger than in most of our glasses, and such partial order can lower the resistivity.", "In this cell, the program found no broadening at which the conductivity is level at 300 K.", "Among the checked alloys that were calculated at 100 to 200 µΩ cm, one constant did as well as this method (22%), so a small difference from another such alloy may not be real."]}}, "density_of_states": {"method": "Our sums over the same levels, in r²SCAN without spin, by our plane-wave PAW DFT code, each broadened by exp(−x²/s²) with s = 0.15 eV, and counting both spins.", "known_error": "It wasn't checked against measurements. A measured Sommerfeld coefficient is larger than the bare one, by the electrons' coupling to vibrations and spins.", "at_the_fermi_level_per_ev_and_atom": 0.71}, "run_times": ["r²SCAN ground state and Kubo–Greenwood sums in our DFT code (100 atoms): 325 s on 16 vCPUs (AMD EPYC)."]}